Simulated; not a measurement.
{"formula": "Mg5Ga4Bi", "space_group": "P4/mmm", "property": "optical response and colour of a metal", "method": {"name": "r²SCAN", "program": "dft", "known_error": "In our tests on 21 metals, its reflectance near 633 nm missed the measured one by 4 percentage points in the median, but by 19 to 28 in copper, TiN and AuAl₂, and in an earlier test by 38 in VN."}, "notes": ["The spectrum is that of independent particles, without local fields or spin–orbit coupling. The free electrons' damping isn't calculated, but taken as 0.1 eV. The transitions between bands are smeared by 0.1 eV, and their lifetimes, which would smooth peaks and dips, are left out.", "A reflectance is a flat surface's at normal incidence, and the colour is that of its mirror reflection in daylight. They and ε are means over polarisations. The film is free-standing and has that mean ε, and the sunlight is AM1.5G. The sphere is far smaller than the wavelength, and a value for a range is a mean over photon energy. The dip is the lowest clear local minimum from 390 to 750 nm, and its place is only rough.", "The lowest plasmon is taken as the first energy at which ε₁ rises through zero with an ε₂ under 2, or under 5 if that zero is sharp. The strongest peak of energy loss can lie far higher. Over 8 eV ε₁ often grazes zero, so the plasmon can be many eV wide, and another zero could have counted. Its energy hasn't been tested against measurement."], "values": {"unscreened_plasma_energy_of_free_electrons_eV": 8.92, "least_unscreened_plasma_energy_over_polarisations_eV": 6.89, "polarisation_of_plasmon_and_onset": "across c", "lowest_plasmon_eV": 12.86, "interband_onset_eV": null, "reflectance_percent": {"450 nm": 68, "550 nm": 82, "633 nm": 93, "650 nm": 94}, "permittivity_at_633_nm": {"ε1": -24, "ε2": 4.5}, "dip_in_reflectance": {"wavelength_nm": 500, "reflectance_percent": 47}, "interband_ε2": {"0.5 eV": 170, "0.75 eV": 71, "1 eV": 29, "1.25 eV": 14, "1.5 eV": 7.6, "2 eV": 3.3, "3 eV": 14, "5 eV": 2.7}, "plasmonic_quality_−ε1/ε2_at_633_nm": 5.3, "colour_CIELAB": {"L*": 90, "a*": 15, "b*": 10, "C*": 18}, "sunlight_absorbed_by_an_opaque_piece_percent": 13, "daylight_through_a_10_nm_film_percent": 41, "width_of_hyperbolic_range_eV": 0.0, "absorption_of_a_small_sphere_in_water_um2_per_um3": {"400 to 700 nm": 12, "700 to 1350 nm": 0.58}, "mean_interband_ε2_from_800_to_2500_nm": 49}, "structure": {"cell": {"a": 3.308, "c": 18.587}, "sites": [["Mg", "1a", 0, 0, 0], ["Mg", "2g", 0, 0, 0.1839], ["Mg", "2g", 0, 0, 0.3699], ["Ga", "2h", 0.5, 0.5, 0.0915], ["Ga", "2h", 0.5, 0.5, 0.2777], ["Bi", "1d", 0.5, 0.5, 0.5]], "relaxed_in": "r²SCAN", "starting_structure": "a calculated one from the Alexandria database"}, "ground_state": {"method": "r²SCAN", "program": "dft", "energy_above_hull_meV_per_atom": 114, "magnetic_order": "none"}, "notes_on_the_results": {"notes": ["The free electrons' plasma energy is 8.92 eV (9.8 across c and 6.9 along c). The plasmon is given for light polarised across c, where the crystal conducts best. With the transitions between bands, the lowest plasmon lies at 12.86 eV, where that polarisation's ε₁ rises through zero and ε₂, with the free electrons' part, is 0.18.", "Up to 8 eV, the mean ε₂ of the transitions between bands has a local peak of 26 at 2.7 eV. For light polarised across c, the ε₂ of the transitions between bands is already over 1 at 0.3 eV, the lowest energy that is looked at, so no onset is given. A clear window, in which it stays under 1 just above the plasmon, is looked for only where the plasmon lies under 5 eV.", "At 633 nm, depending on the polarisation, it reflects 95% across c and 90% along c, a contrast of 4 points by the unrounded values.", "Between 0.5 and 5 eV, a small sphere of it in water absorbs with its most prominent peak at 2.34 eV, where its cross-section for each volume is 33 μm² per μm³ and ε is −4.7 + 6.3i for the polarisation that absorbs most. By 5 eV that cross-section has risen further, to 95. The sphere's plasmon needs ε₁ near −3.5 and a small ε₂.", "From 2.48 eV to 2.61 eV, ε₁ is negative for one polarisation and positive for another. But to count as hyperbolic it has to be larger in size than ε₂ in both, and no such range is 0.05 eV wide. Within that stretch it comes nearest at 2.50 eV, where ε is −2.0 + 14i across c and 1.7 + 12i along c."]}, "run_times": {"this_property": ["r²SCAN single point with independent-particle optics (10 atoms, 324 k-points, 162-point k-mesh for the optics, 121 bands, k·p interpolation between the k-points): 92 s on 4 vCPUs (AMD EPYC)."]}}